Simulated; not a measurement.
{"formula": "C12H6Cl4", "space_group": "C2/c", "property": "spin–orbit splittings at the band edges", "method": {"name": "r²SCAN with spin–orbit coupling", "program": "dft", "known_error": "In our tests on 11 semiconductors with no atom heavier than tellurium, r²SCAN's split-off energies were typically 5% under the measured ones (in Carrier and Wei, arXiv:cond-mat/0403409), while its gaps are usually too narrow, and its spin splittings have had only one test against measurement (Sakano et al., arXiv:1205.3005)."}, "notes": ["The bands, and so the gap, were made self-consistent with spin–orbit coupling, with no atom moved.", "The crystal has an inversion, which with time reversal keeps every level twofold, so no band's spins are split.", "Coordinates of k are in the reciprocal axes of the conventional cell.", "The remaining notes are on the crystal's structure and ground state.", "In a crystal of molecules, the gap in r²SCAN+rVV10 was typically 35 to 45% narrower than by G₀W₀ in our tests."], "structure": {"cell": {"a": 12.914, "b": 7.701, "c": 11.238, "beta": 95.98}, "sites": [["C", "8f", 0.0116, 0.2154, 0.3158], ["C", "8f", 0.0398, 0.2887, 0.9896], ["C", "8f", 0.052, 0.2218, 0.5676], ["C", "8f", 0.0601, 0.2871, 0.113], ["C", "8f", 0.104, 0.1484, 0.3746], ["C", "8f", 0.1241, 0.1513, 0.4984], ["H", "8f", 0.0672, 0.2242, 0.6642], ["H", "8f", 0.132, 0.3422, 0.1545], ["H", "8f", 0.1961, 0.0966, 0.5402], ["Cl", "8f", 0.1323, 0.3737, 0.9043], ["Cl", "8f", 0.1981, 0.0545, 0.2951]], "relaxed_in": "r²SCAN+rVV10", "starting_structure": "a measured one from the Crystallography Open Database"}, "values": {"r²SCAN_gap_without_the_coupling_eV": 3.25, "r²SCAN_gap_with_the_coupling_eV": 3.25, "valence_top_at": "zone-boundary point k = (0.5, 0.5, 0)", "conduction_bottom_at": "near k = (0, 0.5, 0)", "valence_spin_splitting_meV": 0, "valence_spin_splitting_coefficient_α_eV_Å": 0, "conduction_spin_splitting_meV": 0, "conduction_spin_splitting_coefficient_α_eV_Å": 0}, "ground_state": {"method": "r²SCAN+rVV10", "program": "dft", "energy_above_hull_meV_per_atom": 207, "magnetic_order": "none"}, "notes_on_the_results": {"notes": ["Without the coupling, neither edge is a threefold level that lies clear of the other bands, so no split-off energy is given.", "The remaining notes are on the crystal's structure and ground state.", "Its volume ends 6% smaller than in the measured structure from which it began. The calculation leaves out thermal and zero-point expansion."]}, "run_times": {"this_property": ["r²SCAN single point (44 atoms, 18 k-points): 15 s on 4 vCPUs (AMD EPYC).", "r²SCAN single point (44 atoms, 75 k-points): 19 s on 16 vCPUs (Intel Xeon).", "r²SCAN single point with band energies, 2 runs (44 atoms, 18 k-points): 9 s (bands at 16 k-points) and 16 s (bands at 51 k-points) on 16 vCPUs.", "r²SCAN+SOC single point with band energies (44 atoms, 18 k-points, with a search for the band edges over many further k-points): 20 s on 16 vCPUs (AMD EPYC).", "Together these used 18 vCPU-minutes."]}}